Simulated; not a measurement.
{"formula": "CuBr", "space_group": "Fm-3m", "property": "refractive index and optical absorption", "method": {"name": "r²SCAN by independent particles, moved to HSE06's gap, without excitons, local fields, phonons or spin–orbit coupling", "program": "dft", "known_error": "In our tests on 54 crystals with direct gaps over 1.2 eV, it missed the refractive index measured below the gap by 3% on average, while Abbe numbers were about a quarter too high, and absorption near the edge was often only half the measured."}, "notes": ["The onsets share the error of HSE06's gap. In our tests on 80 compounds of Cu or Ag, HSE06 missed the measured gap by 0.35 eV on average, and was usually too narrow.", "The remaining notes are on the crystal's structure and ground state.", "Another structure of this formula, one from Alexandria in space group I4/m, lies 193 meV per atom below the crystal.", "r²SCAN binds monovalent Cu in halides too weakly against divalent Cu and the metal, by 0.3 to 0.5 eV for each Cu atom in our tests against measurement. So it makes the real CuCl, CuBr and CuI unstable, and halides with less Cu too stable.", "r²SCAN puts Cu's and Ag's filled d levels too high, so such a compound's gap is typically 1 to 2 eV too narrow, and can close."], "caution": "Some of these results are doubtful; see the notes after them.", "values": {"refractive_index_at_long_wavelengths": 2.34, "electronic_permittivity": 5.49, "refractive_index_at_589_nm": 2.43, "abbe_number": null, "onset_of_direct_absorption_at_1_per_μm_eV": 3.87, "onset_above_band_gap_eV": 1.88, "onset_of_direct_absorption_at_10_per_μm_eV": 4.42, "direct_absorption_at_589_nm_per_μm": 0, "efficiency_of_an_ideal_solar_cell_0.5_μm_thick_by_direct_absorption_percent": 0.1}, "measured": ["Measured on CuBr (F-43m): electronic permittivity 4.", "Measured on CuBr (zincblende, F-43m): electronic permittivity 4.08.", "Measured on CuBr (F-43m): electronic permittivity 4.4.", "Measured on CuBr (F-43m): refractive index 2.116 (at 589 nm).", "Measured on CuBr (cubic, F-43m): refractive index 2.164 (at 532 nm).", "Measured on CuBr (cubic, F-43m): refractive index 2.12."], "structure": {"cell": {"a": 5.353}, "sites": [["Cu", "4a", 0, 0, 0], ["Br", "4b", 0.5, 0.5, 0.5]], "relaxed_in": "r²SCAN", "starting_structure": "a calculated one from the Materials Project"}, "ground_state": {"method": "r²SCAN", "program": "dft", "energy_above_hull_meV_per_atom": 199, "magnetic_order": "none"}, "notes_on_the_results": {"notes": ["Every transition is moved up by 1.90 eV, which makes the least direct gap 3.71 eV, as in HSE06. The band gap in HSE06 is 1.99 eV, and without phonons nothing is absorbed between the two.", "The transition across r²SCAN's least direct gap, at X, is forbidden or nearly so: its Kane energy 2|p|²/m is under 0.01 eV. No transition at that point up to 3.0 eV higher has a mean Kane energy of 1 eV.", "Up to 11 eV, the mean ε₂, smoothed by 0.1 eV, has peaks of 11 at 6.1 eV, 5.3 at 7.3 eV and 7.3 at 10.0 eV.", "The index rises by 0.0686 from 656 to 486 nm, for an Abbe number of 20.9, which doesn't count, since with phonons the crystal would absorb some of that light across its indirect gap.", "Sunlight (AM1.5G) offers 14.8 mA/cm² above the band gap of 1.99 eV, of which a film 500 nm thick on a mirror, with no reflection at its front, absorbs 0.1 by direct transitions. With only the radiative loss of a perfect absorber with that gap, a film's efficiency would be 0.1%. With so indirect a gap a real film also absorbs with a phonon's help, as silicon does, and could be far more efficient. That is as uncertain as the absorption near the edge.", "The shift exceeds the gap that it corrects, so the strength of the absorption near the edge is uncertain.", "The remaining notes are on the crystal's structure and ground state.", "Another structure of this formula, a measured one (COD 9013929) in space group F-43m, lies 151 meV per atom below the crystal."]}, "run_times": {"this_property": ["HSE06 single point with band energies (2 atoms, 7×7×7 k-mesh, bands at 2 k-points): 6 s on 16 vCPUs (Intel Xeon).", "r²SCAN single point with independent-particle optics (2 atoms, 9×9×9 k-mesh, 22 bands, k·p interpolation between the k-points): 9 s on 4 vCPUs (AMD EPYC).", "r²SCAN single point with independent-particle optics (2 atoms, 9×9×9 k-mesh, 1 k-point for the optics, 5 empty bands): 3 s on 4 vCPUs (AMD EPYC).", "Together these used 2.4 vCPU-minutes."]}}